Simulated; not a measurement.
{"film": "amorphous In–Ga–Zn oxide (In:Ga:Zn = 1:2:1)", "defect": "one or two trapped holes", "series": "Trapped holes in amorphous In–Ga–Zn oxide (In:Ga:Zn = 1:2:1), from site to site", "method": "Plane-wave PAW DFT in our DFT code, at the one k-point (¼, ¼, ¼) and at the film's own fixed lattice. r²SCAN found the structures, with the middle of a smooth cutoff at 330 eV in the searches and then at 540 eV. HSE06, DD-PBE0 and HISS are single points at those structures, at 510 eV. DD-PBE0 has 1/ε∞ = 0.287 of exact exchange, by the film's calculated ε∞, and HISS is a double range-separated hybrid. An even number of electrons was relaxed without spin, and then tested for a lower magnetic state in r²SCAN, but not in the hybrids. \"HSE06, relaxed\" is no single point, but has each structure converged again in HSE06. At each charge DFT relaxed starting structures about the site. Where a first round of those gave a form of the wanted sort, with an even number of electrons, a learned potential proposed more. The lowest form of that sort was taken, which needn't be the lowest in the cell. Where hops were searched, it then settled, step by step, into any lower minimum that it reaches with its charge kept, either over less than 0.2 eV or, if that minimum is no hop away, by a way no higher than its lowest hop. The film wasn't annealed about it. No atom comes or goes, and charge 0 is the perfect film. At +2 two O are bonded, as a peroxide. The first starts lay within about 3.5 Å of the chosen O, and were followed wherever they relaxed to. At +1 one hole is trapped, within 4.2 Å of the chosen O, and may lie on other atoms. A single hole counts as trapped if two atoms have at least 0.45 of its spin in r²SCAN, by Hirshfeld's moments. r²SCAN tends to spread a hole, and to distort the film too little about it. It may find none where a hybrid would, and the hybrids' single points may bind one too weakly. That, or a missed form, would make the correlation energy U too low. So a hole was also relaxed in HSE06 directly, with the metals pushed back from one O near the defect, and the spin set there. It began from r²SCAN's lowest minimum, or from the form with no hole, and r²SCAN's starts may include its result. In \"HSE06, relaxed\", levels and comparisons between sites take the lower of the two forms, unless that hole went over 4.2 Å away. Where it's over 0.1 eV the lower, those comparisons leave out the other methods' values that involve this charge, as a film's means always do. They leave out those values in every method where HSE06's hole didn't stay at the defect, and r²SCAN's lies over 0.2 eV above one that spread or went elsewhere. A formation energy has the Fermi level at the same method's conduction edge and has Kumagai and Oba's correction for a charge's images. A level (q/q′) is the Fermi level at which those charges' lowest forms tie. Unless they say otherwise, levels are counted from the same method's conduction edge in the perfect cell, with its atoms at rest, so a positive one is in the band. The valence edge is that cell's highest filled level, and a level under it means that the holes would rather be in the band. Two charges' forms may lie at different places, and what is calculated from both then includes the energy of that move. The edges are from a 2×2×2 mesh through Γ. Electrons that spread over more than a quarter of the atoms are the band's, and give no value. Atoms' charges and spins, lengths and harmonic wavenumbers are r²SCAN's, the last with all but the defect's own atoms held. A free energy adds the ideal gases, those atoms' modes and an O₂'s spin states, less the chosen O's three modes for each O of the film that those atoms include or replace, and no other change in the film's vibrations or edges. To see whether the glass itself had relaxed, each of r²SCAN's forms was undone and relaxed, which can miss a gain. A form one hop away wasn't, and may include one. It's the end of a hop that was recorded, and others may end lower. In, Ga and Zn count as bonded to O, F or N within 2.65, 2.35 and 2.5 Å, and to Cl within 0.35 more. Two anions are bonded within 2.1 Å, or 2.3 with Cl. A metal's count of O leaves out an added O₂. Its bond to O is broken or made if it passes that length by 0.15 Å on both sides. Coordinates are in Å from the middle of the defect's anions, or from the O that has most of a lone hole, as are a form's distances to the chosen site and to other forms. The film's change leaves out any atom that is added or taken out, with its bonds.", "film's_making": "The film is modelled by 8 cubic, periodic and stoichiometric cells of 171 atoms, with no surface and no hydrogen of their own. A learned potential cooled each from a melt, at 10 K/ps from 1,900 to 700 K, at no pressure. r²SCAN relaxed the cells to zero pressure, though a cube keeps a shear stress of about 1 GPa, and aged them: it put a vacancy (neutral, and +2) or a proton at each O, or a hydride beside each metal atom, relaxed, undid that and relaxed again, and kept any form that was over 0.04 eV lower with no O–O or metal–metal bond. A wider search can still find lower ones. A sputtered or ALD film isn't made so, and its structure may differ.", "known_errors": "At 30 sites of ten such defects in three compositions, r²SCAN's search was repeated with up to twice the starts and other random shakes. Of their 55 forms, 51 kept their energy within 0.05 eV. The other four differed by 0.3 to 0.5 eV (20 to 35% of r²SCAN's mean gap), two each way, so a search can miss a lower form. In cells four times as large, relaxed again in r²SCAN at the lower cutoff and with no new search, 55 formation energies moved by 0.13 eV, and 39 levels by 0.12 (root mean squares; both about 9% of that gap). Those of charged added O, of two holes and of two trapped electrons moved by up to 0.5. One lone hole spread further there. At the same structures, 16 r²SCAN levels differed in VASP by 0.04 eV, and 47 formation energies by 0.08 (root mean squares; 3 and 6% of that gap). From each method's conduction edge, 27 two-electron levels of added O, and of N, F or Cl in an O's place, lay on average 0.60 eV higher in r²SCAN than in the RPA with G₀W₀'s edge, and 0.42 higher in HSE06 (20 and 14% of G₀W₀'s gap). DD-PBE0's and HISS's differed from the RPA's by 2 and 4% of it (root mean squares).", "lab_check": "No energy or level of this defect in an amorphous film was compared with a measurement, so those and their trends with composition are unchecked. We found no sound measured energy of a peroxide of In, Ga or Zn. In crystals, the enthalpies of making Li₂O₂, SrO₂ and BaO₂ from their metals' oxides and O₂ were compared with measured ones, at 298 K and with r²SCAN's harmonic modes. HSE06's were too high by 0.29 eV for each added O (a root mean square; 49% of their size), which misses our bar of 0.2 eV, DD-PBE0's by 49%, HISS's by 41% and r²SCAN's by 27%. HSE06's changes between metals were off by 17% of the measured changes, within our bar of 50%. In crystalline β-Ga₂O₃ a spin resonance is put down to a hole that traps itself on one O, though that is disputed. r²SCAN's search found none there, which is a miss. HSE06's direct relaxation was added after that, and so doesn't count, but traps one, with its level 0.14 eV (3% of the gap) over the valence edge. HSE06's gap of amorphous InGaZnO₄ is 21% under measured ones, and DD-PBE0's and HISS's are 8 to 9% over.", "cell": {"atoms": "In18 Ga36 Zn18 O99", "side_Å": 13.02, "film's_density_g/cm³": 5.66}, "site": "cell 6, site 101, an O that was chosen for having the largest share of its cell's highest filled level in r²SCAN", "that_O_in_the_perfect_film": {"its_metals_(and_how_many_O_each_has)": "Ga at 1.78 Å (4 O), Zn at 1.96 Å (4 O), In at 2.02 Å (5 O)", "Bader_charge_e": -1.29, "electron's_potential_energy_over_the_mean_at_O_eV": 0.59, "atoms_within_3.5_Å_of_it_xyz": "O 0.00 0.00 0.00; Ga -0.94 -0.88 1.22; Zn 1.87 -0.60 -0.01; In -0.68 1.09 -1.56; O 1.23 -2.43 -0.36; O 0.32 -0.70 -2.71; O 1.45 2.29 0.78; O 2.05 -0.46 1.89; O -2.33 -1.68 0.25; O -1.25 0.27 2.65; O -1.47 2.57 -0.22; Ga -0.15 3.06 0.97; Ga 0.59 -2.41 -2.06; O -2.30 0.18 -2.48; O 3.27 0.46 -0.81; O -0.94 -2.31 2.41; O 0.72 2.68 -2.11"}, "cell's_gap_eV": {"r²SCAN": 1.63, "HSE06": 2.75, "DD-PBE0": 3.81, "HISS": 3.72, "HSE06, relaxed": 2.82}, "calculated_static_permittivity_in_the_correction": 12.2, "charges": [{"charge": "+2", "starting_structures": "51, of which 3 shared their charge with a band, or had no bond to hold it", "it_is": "a peroxide ion", "bonds": ["O–O at 1.475 Å"], "its_anions": [{"atom": "O", "its_metals_(and_how_many_O_each_has)": "Ga at 2.06 Å (6 O), In at 2.15 Å (5 O), Zn at 2.30 Å (5 O)", "Bader_charge_e": -0.7}, {"atom": "O", "its_metals_(and_how_many_O_each_has)": "Ga at 1.89 Å (4 O), In at 2.32 Å (6 O)", "Bader_charge_e": -0.7}], "from_the_chosen_site_Å": 1.48, "film's_change": {"furthest_move": "O by 1.04 Å", "move_over_0.5_Å": "8 O, 2 Ga and 3 Zn", "bonds_broken": "1 In–O, 1 Ga–O and 2 Zn–O", "bonds_made": "2 In–O, 2 Ga–O and 3 Zn–O"}, "atoms_within_3.5_Å_xyz": "O -0.26 -0.58 -0.38; O 0.26 0.58 0.38; Ga -1.12 1.85 0.58; Ga -1.01 -2.09 0.80; O 1.00 -1.85 1.39; In -1.46 0.03 -2.05; Zn 1.51 -2.03 -0.59; In 1.73 0.07 2.10; O -2.34 1.36 -0.66; O -1.77 -0.95 2.13; Zn 1.96 0.99 -2.06; O 2.59 -0.73 -1.37; O -0.04 1.59 -2.58; O 0.10 -3.40 -0.63; O -0.22 3.45 0.17", "its_own_atoms'_wavenumbers_cm⁻¹": [874, 597, 501, 331, 285, 236], "formation_energy_eV": {"r²SCAN": 2.79, "HSE06": 3.38, "DD-PBE0": 4.4, "HISS": 4.7, "HSE06, relaxed": 3.46}, "of_which_the_images'_correction_in_r²SCAN_eV": 0.43}, {"charge": "+1", "starting_structures": "11", "atoms_with_at_least_0.1_of_the_hole's_spin": [{"atom": "O", "its_metals_(and_how_many_O_each_has)": "Ga at 1.83 Å (4 O), In at 2.20 Å (6 O)", "Bader_charge_e": -0.93, "spin": 0.58}, {"atom": "O", "its_metals_(and_how_many_O_each_has)": "Ga at 1.84 Å (4 O), Zn at 2.02 Å (4 O), In at 2.07 Å (5 O)", "Bader_charge_e": -1.1, "spin": 0.32, "from_the_first_Å": 2.29}], "from_the_chosen_site_Å": 2.54, "film's_change": {"furthest_move": "Zn by 0.36 Å", "bonds_broken": "1 Zn–O"}, "atoms_within_3.5_Å_xyz": "O 0.00 0.00 0.00; Ga -1.52 1.01 0.16; In 1.24 -0.66 1.70; O -1.11 -1.86 -0.75; Zn 1.41 0.16 -2.25; O -0.74 2.71 -0.24; O 0.80 -2.57 1.05; O 2.37 1.37 -0.98; Zn 0.73 -2.70 -0.87; O -2.77 0.51 -1.07; O -0.52 0.65 -2.95; O 2.05 -1.60 -1.68; O -0.21 -0.05 3.10; O 2.02 1.23 2.18; In -1.92 -0.93 -2.41; O -2.44 1.06 1.82; Zn 1.24 2.92 -0.62", "formation_energy_eV": {"r²SCAN": 1.57, "HSE06": 2.03, "DD-PBE0": 2.53, "HISS": 2.67, "HSE06, relaxed": 2.06}, "of_which_the_images'_correction_in_r²SCAN_eV": 0.12, "the_hole_as_it_relaxed_in_HSE06_directly,_with_that_method's_lengths_and_spins": {"atoms_with_at_least_0.1_of_the_hole's_spin": [{"atom": "O", "its_metals_(and_how_many_O_each_has)": "Ga at 1.84 Å (4 O), In at 2.23 Å (6 O)", "spin": 0.69}, {"atom": "O", "its_metals_(and_how_many_O_each_has)": "Ga at 1.83 Å (4 O), Zn at 2.01 Å (4 O), In at 2.05 Å (5 O)", "spin": 0.24, "from_the_first_Å": 2.28}], "from_the_chosen_site_Å": 2.55, "from_the_other_charges'_forms_Å": {"+2": 1.1}, "film's_change": {"furthest_move": "Zn by 0.39 Å", "bonds_broken": "1 Zn–O"}, "formation_energy_eV": {"HSE06, relaxed": 2.06}}}], "between_the_charges'_forms_in_r²SCAN_Å": {"+2 and +1": 1.1}, "levels_from_the_conduction_edge_eV": {"(+2/0)": {"r²SCAN": -1.4, "HSE06": -1.69, "DD-PBE0": -2.2, "HISS": -2.35, "HSE06, relaxed": -1.73}, "(+2/+1)": {"r²SCAN": -1.22, "HSE06": -1.35, "DD-PBE0": -1.86, "HISS": -2.03, "HSE06, relaxed": -1.4}, "(+1/0)": {"r²SCAN": -1.57, "HSE06": -2.03, "DD-PBE0": -2.53, "HISS": -2.67, "HSE06, relaxed": -2.06}}, "those_levels_over_the_valence_edge_eV": {"(+2/0)": {"r²SCAN": 0.24, "HSE06": 1.05, "DD-PBE0": 1.61, "HISS": 1.37, "HSE06, relaxed": 1.09}, "(+2/+1)": {"r²SCAN": 0.41, "HSE06": 1.4, "DD-PBE0": 1.95, "HISS": 1.68, "HSE06, relaxed": 1.42}, "(+1/0)": {"r²SCAN": 0.06, "HSE06": 0.71, "DD-PBE0": 1.28, "HISS": 1.05, "HSE06, relaxed": 0.76}}, "correlation_energy_U,_the_second_electron's_level_less_the_first's_eV": {"r²SCAN": -0.35, "HSE06": -0.68, "DD-PBE0": -0.67, "HISS": -0.63, "HSE06, relaxed": -0.66}, "notes": ["At charge +2, the film doesn't go back once the defect is undone, but in r²SCAN stays 0.29 eV over where it began."], "note_on_the_runs": "A run of rough relaxations has up to four, with the time of all and the steps of the longest.", "run_times": ["rough r²SCAN relaxations of a search, in our DFT code, 32 runs (171 atoms): 235 to 2,382 s each on 4 vCPUs (AMD EPYC, Intel Xeon).", "relaxations with a learned potential, and not DFT (171 atoms): 8 s on one shared H100.", "r²SCAN relaxation and single point, in our DFT code, 4 runs (171 atoms): 176 to 612 s each on 8 vCPUs (AMD EPYC, Intel Xeon).", "single points in HSE06, DD-PBE0, HISS, with the search for lower states, in our DFT code, 2 runs (171 atoms): 50 to 127 s each on one H100.", "HSE06 relaxation and single point, in our DFT code, 3 runs (171 atoms): 25 to 61 s each on one H100.", "r²SCAN force constants by finite differences, in our DFT code, 2 runs (171 atoms): 402 to 544 s each on 8 vCPUs (AMD EPYC, Intel Xeon).", "rough r²SCAN relaxations of a search, in our DFT code (171 atoms): 49 s on 8 vCPUs (AMD EPYC).", "single points in HSE06, DD-PBE0, HISS, with the search for lower states, in our DFT code (171 atoms): 40 s on one H200.", "HSE06 relaxation and single point, in our DFT code (171 atoms): 26 s on one H200.", "single points in r²SCAN, HSE06, DD-PBE0, HISS, with the search for lower states, in our DFT code (171 atoms): 139 s on one H200.", "single points in HSE06, with the search for lower states, in our DFT code (171 atoms): 38 s on one H200."]}